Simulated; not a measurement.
{"material": "amorphous SiO₂/largely crystalline HfO₂ with an oxide layer of 75% Be and 25% Li", "family": "dipole layers between amorphous silica and largely crystalline hafnia", "design": {"dopant": "Li", "codopant": "Be", "share": 75}, "added_cations_1e14_per_cm2": {"Be": 5.44, "Li": 1.81}, "method": "Learned potentials made this structure. NEP89 quenched the two films, and PET-MAD relaxed them, and then, with every mass set to 25 u, melted the middle of the stack at 5000 K, held it at 3200 K for 4.5 ps, cooled it to 1400 K in 9 ps and then to 100 K, and relaxed it. r²SCAN at 500 eV (PAW, Γ point, dipole correction) then relaxed it for up to 12 steps, towards 0.12 eV/Å. Atoms tagged 0 stayed where the potentials put them, and those tagged 2 moved as one body. The undoped stacks' and crystalline oxides' values were calculated beforehand in the DFT code, with the same PAW files. A threshold shift is the vacuum step of a blank, which is the same stack with a layer of HfO₂, less this stack's.", "check_against_measurements": "This method missed its check: for six elements, differences between mean shifts were 0.32 V off, where 0.25 was allowed and predicting no change gives 0.44. That supports a large change's direction, and not its size. The other quantities are unchecked. No measured shift was compared for Be. No measured shift was compared for Li.", "limits": "There is no silicon channel, gate metal or fixed charge, and the layer was put at the interface by hand. The potentials have no explicit long-range electrostatics. PET-MAD's energies favour large dipoles more than r²SCAN's do, so it probably exaggerates differences between layers. The slab's free faces can set its gap. The melt's height is fixed by an assumed volume for each oxide, which the added thickness mostly repeats.", "note": "This is one small glass. Its step scatters from glass to glass by 0.6 to 1.2 V, depending on the layer, so only the mean of many is a prediction. A state's shares are as the DFT code divides it among the atoms, and another division would give other shares.", "zero_of_the_shifts": "The blank only adds HfO₂ to HfO₂, which should shift nothing, yet its vacuum step lies 0.26 ± 0.05 V from that of the stack with no layer, for an unknown cause. So the zero of these shifts is unsure by about that much, and those from the blank were mostly more negative than the measured ones. This layer's mean shift is negative from the blank and positive from the stack with no layer, so the calculation doesn't show which way it moves a threshold.", "threshold_shift_of_all_cells_V": {"mean": -0.21, "standard_error": 0.079, "cells": 128, "mean_from_the_stack_with_no_layer": 0.055}, "r2SCAN": {"vacuum_step_hafnia_less_silica_eV": -2.399, "slab_gap_eV": 3.833, "highest_filled_state_shares": {"O": 0.92, "Si": 0.01, "Hf": 0.0, "Be": 0.06, "Li": 0.01}, "lowest_empty_state_shares": {"O": 0.4, "Si": 0.0, "Hf": 0.6, "Be": 0.0, "Li": 0.0}, "threshold_shift_V": 1.631, "largest_force_left_eV_per_angstrom": 0.079, "dopants": {"Be": {"effective_coordination_number": 2.74, "oxygen_bond_angstrom": 1.527, "share_of_its_oxygens_on_Si": 0.64, "share_of_its_oxygens_on_Hf": 0.43}, "Li": {"effective_coordination_number": 2.51, "oxygen_bond_angstrom": 2.002, "share_of_its_oxygens_on_Si": 0.43, "share_of_its_oxygens_on_Hf": 0.57}}, "Si_O_Si_bridges": 42, "oxygens_on_one_Si": 12, "O_O_bonds": 0}, "structure_from_the_learned_potentials": {"cell_angstrom": [10.5, 10.5, 28.0], "elements": "O Si Si O O Si Si O O Si O O O O O O Si Si O O O O O Si O O O O O Si O O Si Si Si O O O O O Si O Si O O Si O Si O O O O O O Si Si Si O Si O Si O O O O O Si Si Si O O O O O Hf O O O O O Hf O Hf O Hf O O O O Hf O O O O O Hf O Hf Hf O Hf O O Hf Hf O O O O Hf O O Hf O O Hf Hf O Hf Hf O Hf Hf O O O Hf O O O O Hf O Hf O O Hf Hf O O O O O O O O Be O Be Be Be Be O O Be Li O O Li", "tags": "100010010110110111110011000011111010011100101100100110011100101100100111222212212121221211222221122221211212112212211212111111212112211222111111111111111111111", "positions_angstrom": [[0.586, 3.756, 10.746], [0.858, 0.258, 6.807], [0.683, 7.931, 6.459], [0.767, 7.976, 8.089], [5.438, 1.668, 14.662], [5.648, 7.048, 6.714], [1.409, 3.101, 6.872], [1.987, 8.42, 12.527], [6.904, 7.275, 5.661], [2.337, 1.663, 12.742], [9.841, 0.746, 15.094], [8.52, 2.298, 8.334], [3.273, 6.677, 16.887], [3.233, 4.973, 14.992], [2.857, 6.079, 8.179], [0.883, 1.026, 12.921], [2.754, 7.989, 11.232], [2.987, 9.931, 14.822], [9.162, 7.692, 11.359], [2.266, 8.918, 10.012], [10.346, 3.455, 6.614], [1.143, 9.414, 5.925], [2.591, 2.919, 13.688], [9.335, 9.269, 11.501], [4.306, 6.373, 6.058], [8.108, 4.556, 7.113], [7.948, 8.412, 7.746], [8.141, 2.042, 5.861], [8.03, 10.183, 11.475], [7.687, 2.61, 9.701], [4.001, 8.713, 15.033], [2.36, 6.467, 10.745], [5.191, 6.62, 11.518], [8.178, 8.204, 6.125], [6.571, 0.097, 10.91], [1.36, 10.481, 8.33], [1.685, 6.778, 5.931], [2.447, 1.934, 11.133], [6.276, 9.475, 9.739], [9.844, 9.487, 13.055], [8.206, 0.493, 6.415], [6.148, 6.028, 7.862], [6.354, 2.99, 15.052], [6.993, 0.261, 7.51], [10.117, 3.609, 13.197], [0.191, 0.039, 13.964], [1.627, 2.932, 8.459], [8.802, 3.104, 6.938], [10.244, 9.634, 10.213], [5.395, 8.51, 7.443], [6.852, 3.969, 9.364], [8.928, 5.184, 11.665], [4.828, 5.995, 10.057], [9.749, 0.4, 6.929], [2.838, 5.842, 6.585], [1.909, 3.105, 10.07], [8.253, 6.441, 10.95], [4.717, 5.703, 12.723], [6.639, 9.308, 8.178], [1.596, 1.596, 6.239], [9.726, 3.775, 11.653], [2.412, 4.269, 6.299], [5.615, 0.294, 12.162], [6.625, 1.487, 10.085], [9.667, 7.594, 5.936], [8.064, 9.692, 5.42], [3.297, 5.665, 9.691], [0.899, 9.18, 9.18], [7.376, 5.182, 8.43], [8.298, 6.142, 9.352], [8.714, 2.719, 10.95], [3.154, 4.106, 10.027], [4.514, 6.542, 20.769], [4.184, 8.292, 22.58], [3.036, 10.042, 22.154], [6.993, 4.792, 22.533], [0.768, 3.004, 16.877], [9.438, 8.295, 22.577], [7.036, 10.046, 20.574], [5.554, 4.408, 14.97], [0.372, 1.292, 21.047], [0.71, 8.282, 18.967], [5.629, 4.792, 21.055], [8.324, 8.083, 18.505], [3.039, 3.042, 22.151], [1.741, 4.798, 22.53], [5.819, 6.602, 16.831], [7.042, 6.536, 20.572], [3.101, 0.221, 16.254], [7.174, 10.026, 18.444], [4.512, 3.042, 20.761], [4.51, 10.045, 20.769], [9.763, 6.546, 20.764], [1.74, 1.292, 22.52], [9.437, 4.798, 22.58], [1.978, 10.146, 18.487], [3.194, 8.58, 18.366], [8.292, 6.543, 22.157], [5.627, 1.294, 21.058], [9.435, 1.288, 22.575], [8.29, 3.043, 22.162], [4.365, 8.033, 11.517], [1.786, 3.046, 20.567], [2.058, 3.048, 18.418], [4.36, 5.006, 16.772], [7.042, 3.043, 20.575], [3.228, 1.322, 18.557], [9.762, 3.046, 20.772], [0.634, 1.353, 18.895], [9.817, 1.216, 17.175], [9.756, 10.042, 20.759], [6.996, 8.292, 22.526], [9.978, 4.608, 17.132], [1.786, 10.04, 20.566], [1.791, 6.542, 20.567], [7.331, 3.031, 18.458], [7.005, 6.494, 18.5], [4.181, 1.297, 22.579], [4.605, 8.265, 16.962], [3.039, 6.541, 22.155], [3.482, 3.015, 16.537], [4.666, 1.341, 17.081], [1.93, 6.569, 18.433], [5.719, 10.056, 16.954], [0.685, 4.742, 18.915], [8.764, 2.951, 16.999], [0.377, 4.796, 21.052], [8.385, 5.008, 18.342], [1.743, 8.294, 22.524], [9.127, 7.807, 15.508], [0.576, 10.0, 17.106], [8.29, 10.042, 22.156], [6.993, 1.297, 22.534], [9.847, 8.362, 17.243], [5.833, 8.284, 18.887], [4.183, 4.788, 22.574], [0.376, 8.296, 21.049], [5.625, 8.294, 21.055], [6.194, 2.794, 16.739], [5.866, 1.347, 18.845], [5.877, 4.717, 18.831], [8.38, 1.24, 18.736], [6.796, 6.807, 11.528], [0.557, 6.693, 14.028], [1.387, 9.525, 14.607], [8.52, 10.053, 16.934], [9.048, 3.883, 14.284], [9.404, 5.075, 15.272], [2.964, 3.454, 15.057], [4.477, 5.089, 14.021], [5.019, 0.822, 13.403], [1.183, 7.955, 13.656], [3.15, 4.77, 18.441], [0.403, 6.528, 17.105], [9.833, 6.569, 14.87], [8.42, 9.534, 15.052], [7.767, 3.063, 14.385], [3.372, 0.472, 13.513], [1.18, 4.994, 13.618]]}, "structure_after_r2SCAN": {"cell_angstrom": [10.5, 10.5, 28.0], "elements": "O Si Si O O Si Si O O Si O O O O O O Si Si O O O O O Si O O O O O Si O O Si Si Si O O O O O Si O Si O O Si O Si O O O O O O Si Si Si O Si O Si O O O O O Si Si Si O O O O O Hf O O O O O Hf O Hf O Hf O O O O Hf O O O O O Hf O Hf Hf O Hf O O Hf Hf O O O O Hf O O Hf O O Hf Hf O Hf Hf O Hf Hf O O O Hf O O O O Hf O Hf O O Hf Hf O O O O O O O O Be O Be Be Be Be O O Be Li O O Li", "tags": "100010010110110111110011000011111010011100101100100110011100101100100111222212212121221211222221122221211212112212211212111111212112211222111111111111111111111", "positions_angstrom": [[0.589, 3.731, 10.768], [0.858, 0.258, 6.807], [0.683, 7.931, 6.459], [0.767, 7.976, 8.089], [5.234, 1.584, 14.533], [5.648, 7.048, 6.714], [1.409, 3.101, 6.872], [2.036, 8.344, 12.577], [6.904, 7.275, 5.661], [2.231, 1.559, 12.607], [9.662, 0.731, 14.912], [8.52, 2.298, 8.334], [3.039, 6.606, 16.712], [3.009, 4.897, 14.825], [2.857, 6.079, 8.179], [0.766, 0.943, 12.767], [2.762, 7.972, 11.234], [2.826, 9.817, 14.63], [9.121, 7.675, 11.268], [2.235, 8.941, 10.065], [10.346, 3.455, 6.614], [1.143, 9.414, 5.925], [2.491, 2.79, 13.57], [9.27, 9.246, 11.411], [4.306, 6.373, 6.058], [8.108, 4.556, 7.113], [7.948, 8.412, 7.746], [8.141, 2.042, 5.861], [7.988, 10.188, 11.453], [7.668, 2.602, 9.683], [3.842, 8.614, 14.874], [2.349, 6.47, 10.728], [5.173, 6.596, 11.485], [8.178, 8.204, 6.125], [6.532, 0.092, 10.871], [1.36, 10.481, 8.33], [1.685, 6.778, 5.931], [2.41, 1.846, 11.021], [6.268, 9.448, 9.731], [9.774, 9.382, 12.972], [8.206, 0.493, 6.415], [6.148, 6.028, 7.862], [6.157, 2.903, 14.895], [6.993, 0.261, 7.51], [10.027, 3.518, 13.186], [0.061, -0.001, 13.841], [1.627, 2.932, 8.459], [8.802, 3.104, 6.938], [10.205, 9.645, 10.166], [5.395, 8.51, 7.443], [6.852, 3.969, 9.364], [8.929, 5.154, 11.652], [4.815, 5.982, 10.026], [9.749, 0.4, 6.929], [2.838, 5.842, 6.585], [1.896, 3.088, 10.049], [8.238, 6.397, 10.928], [4.642, 5.681, 12.664], [6.639, 9.308, 8.178], [1.596, 1.596, 6.239], [9.709, 3.732, 11.634], [2.412, 4.269, 6.299], [5.544, 0.241, 12.096], [6.595, 1.485, 10.061], [9.667, 7.594, 5.936], [8.064, 9.692, 5.42], [3.281, 5.652, 9.683], [0.899, 9.18, 9.18], [7.376, 5.182, 8.43], [8.314, 6.121, 9.337], [8.698, 2.687, 10.928], [3.131, 4.1, 10.058], [4.248, 6.47, 20.558], [3.918, 8.219, 22.369], [2.77, 9.97, 21.943], [6.727, 4.72, 22.322], [0.56, 2.97, 16.652], [9.171, 8.223, 22.366], [6.77, 9.973, 20.363], [5.329, 4.301, 14.858], [0.106, 1.22, 20.836], [0.436, 8.213, 18.764], [5.363, 4.719, 20.844], [8.063, 8.02, 18.275], [2.773, 2.97, 21.94], [1.475, 4.725, 22.319], [5.591, 6.533, 16.637], [6.776, 6.464, 20.361], [2.918, 0.136, 16.054], [6.941, 9.954, 18.23], [4.246, 2.97, 20.55], [4.244, 9.973, 20.558], [9.497, 6.474, 20.553], [1.474, 1.22, 22.309], [9.17, 4.725, 22.369], [1.739, 10.086, 18.287], [2.926, 8.504, 18.182], [8.026, 6.47, 21.946], [5.361, 1.222, 20.848], [9.168, 1.216, 22.364], [8.024, 2.971, 21.951], [4.375, 8.025, 11.484], [1.52, 2.974, 20.356], [1.82, 2.978, 18.212], [4.143, 4.947, 16.643], [6.776, 2.971, 20.365], [2.977, 1.243, 18.366], [9.496, 2.974, 20.561], [0.383, 1.297, 18.685], [9.581, 1.148, 16.972], [9.49, 9.97, 20.548], [6.729, 8.22, 22.315], [9.743, 4.546, 16.94], [1.52, 9.967, 20.356], [1.525, 6.47, 20.356], [7.11, 2.958, 18.266], [6.772, 6.421, 18.296], [3.915, 1.225, 22.369], [4.373, 8.184, 16.802], [2.772, 6.469, 21.944], [3.282, 2.948, 16.398], [4.448, 1.26, 16.898], [1.674, 6.518, 18.228], [5.489, 9.974, 16.778], [0.42, 4.67, 18.716], [8.552, 2.89, 16.826], [0.111, 4.724, 20.842], [8.133, 4.939, 18.148], [1.477, 8.222, 22.313], [8.912, 7.754, 15.291], [0.34, 9.936, 16.912], [8.024, 9.969, 21.945], [6.727, 1.224, 22.324], [9.603, 8.309, 17.024], [5.572, 8.199, 18.695], [3.917, 4.716, 22.364], [0.11, 8.224, 20.838], [5.359, 8.221, 20.844], [6.014, 2.667, 16.567], [5.62, 1.276, 18.664], [5.606, 4.649, 18.602], [8.136, 1.157, 18.534], [6.782, 6.738, 11.524], [0.383, 6.638, 13.886], [1.212, 9.481, 14.515], [8.282, 9.996, 16.705], [8.853, 3.819, 14.147], [9.137, 5.048, 15.104], [2.785, 3.373, 14.925], [4.288, 5.008, 13.899], [4.862, 0.735, 13.288], [1.004, 7.906, 13.531], [2.883, 4.712, 18.267], [0.159, 6.469, 16.905], [9.625, 6.51, 14.677], [8.221, 9.452, 14.776], [7.564, 2.993, 14.215], [3.241, 0.349, 13.342], [1.141, 4.976, 13.574]]}, "run_times": ["melt and quench of 2 cells with the learned potential PET-MAD, 64 runs (159 atoms): 2,230 to 5,603 s each on 4 vCPUs (AMD EPYC, Intel Xeon).", "r²SCAN relaxation, 128 runs (159 atoms): 107 to 1,411 s each on 16 vCPUs (AMD EPYC, Intel Xeon).", "HSE06 single point, 4 runs (159 atoms): 487 to 757 s each on 16 vCPUs (AMD EPYC, Intel Xeon)."]}